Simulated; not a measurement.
{"fragment": "Ta(CH3OH)(NH2)", "formula": "TaCH6NO", "face": "ε-TaN(10-11)", "about": "Part of a network of reactions for the thermal atomic layer deposition of TaN on itself. The slab was cut from the crystal at rev-vdW-DF2's lattice (a = 5.210, c = 2.913 Å), and is 9.2 Å thick, with its lowest 58% of atoms held and N outermost. In rev-vdW-DF2 it had the lowest surface energy of 12 endings with the film's own formula, of 4 low-index faces that aren't polar, each in its smallest cell. In rev-vdW-DF2's tests of this slab with Cl, CO and an adatom, a finer k-mesh than the energies' moved an energy of adsorption by up to 0.02 eV (0.7%), a wider cell (where the site was the same) by 0.006 eV (0.3%), and more held layers by 0.03 eV (1.1%), where the percentages are of those energies' mean size. Vibrations are taken on a rigid slab, so by the reduced mass the stretch of a bond to one of its N, other than H's, can be a quarter or more too low. The film is taken to be this form of the crystal, though it may grow in another, or be amorphous.", "method": "Plane-wave PAW DFT. rev-vdW-DF2 made the structures and vibrations, from starts that learned potentials proposed, and r²SCAN+rVV10, optB88-vdW and RPBE are single points on those structures. optB88-vdW is close kin to rev-vdW-DF2, so their agreement shows little, and RPBE has no dispersion, so it binds large fragments too weakly. A star marks what is adsorbed. Each fragment is alone in its cell on a clean face, where a film that grows is crowded and rough. Energies are electronic, with no zero-point energy unless they say so. The slab is Ta48N48, with its lowest 56 atoms held, in a cell of 1.12 nm² by 27.5 Å, with a dipole correction. Its k-mesh is 2×2 shifted for structures and 3×3 shifted for energies, which are extrapolated from a Gaussian smearing of 0.2 eV. Each energy had a search for lower electronic states. rev-vdW-DF2's also tested for a magnet, and the other methods have spin only where it found one. Free molecules and solids were relaxed in rev-vdW-DF2 too, in cells and meshes of their own, and each method has one cutoff for them and the slab. Atoms count as bonded within 1.22 times the sum of their covalent radii plus 0.1 Å, and hollows of different stacking aren't told apart. Wavenumbers are with the slab held still, so by the reduced mass the stretch of a bond to one of its atoms is too low, by up to about half where that atom is much the lighter.", "search": "The learned potential PET-MAD relaxed 112 starts, which were made by docking it at random sites. It then tried 64 changes to the lowest. Another learned potential relaxed 144 more starts. DFT relaxed 5 of the proposed structures.", "known_errors": ["Against 9 binding energies of H, O and small molecules on Ru, Rh and Ir, derived from measurements, the mean absolute error was 0.33 eV (29% of the mean size) in rev-vdW-DF2, 0.49 (43%) in r²SCAN+rVV10, 0.33 (29%) in optB88-vdW and 0.29 (25%) in RPBE. In rev-vdW-DF2, all of them were too strong. RPBE's error is mostly that of NH₃ and two alkanes, which it binds too weakly or not at all. In rev-vdW-DF2, 7 differences between them of over 0.2 eV (0.61 on average) were 25% off, and 100% had the right sign. So rev-vdW-DF2 missed our pass mark (0.2 eV and 25%, with differences under 50% off and 85% right in sign). Trends between faces are barely tested. No measured case had a halogen, a precursor or a large ligand, or was on Mo or a compound.", "In all 26 whole reactions that were checked against tabulated enthalpies (of metal halides, carbonyls and RuO₄), all four methods put the way from the gaseous precursor to the film too far uphill, by a mean 1.6 to 1.9 eV a molecule (47% to 57% of the mean size). Their spread doesn't show this error, and how it's shared among the steps is unknown.", "A random 75 early fragments were searched again, about three times as hard and from another seed. In rev-vdW-DF2 that found a state over 0.1 eV lower (3% of a mean formation energy) in 6 of them, by at most 0.8 eV. The larger ones among them had had about 50 to 65 starts on PET-MAD, where later ones have 112."], "first_starts_that_became_something_else_on_PET-MAD": {"Ta(CH3O)(NH2)* + H*": 17, "Ta(NH2)* + CH3OH*": 4, "TaH(CH3O)(NH2)*": 2, "Ta(CH3OH)* + NH2*": 1}, "formation_energy_eV": {"reaction": "Ta(solid) + CH4(g) + H2O(g) + NH3(g) → Ta(CH3OH)(NH2)* + 1.5 H2(g)", "rev-vdW-DF2": -0.72, "r²SCAN+rVV10": -0.79, "optB88-vdW": -0.86, "RPBE": 0.47, "range": "1.33 eV, 187% of their mean size (0.14 eV without RPBE)", "signs": "differ, but only by RPBE's"}, "in_rev-vdW-DF2": {"bonded": "Ta to 2 N and 4 Ta; N to 1 Ta", "bonds_to_the_slab_Å": {"Ta1–N(s)": [2.02, 2.09], "Ta1–Ta(s)": [2.82, 2.84, 3.18, 3.18], "N8–Ta(s)": [2.39]}, "own_bonds_Å": {"Ta1–O6": 2.22, "C2–O6": 1.46, "Ta1–N8": 2.1}, "bader_charge_e": 0.8, "bader_charges_e": {"Ta1": 1.41, "C2": 0.43, "O6": -1.14, "N8": -1.3}, "work_function_eV": {"clean": 4.28, "with_it": 3.2}, "d_band_centre_of_the_bonded_atoms_when_clean_eV": 0.95, "largest_move_of_a_slab_atom_Å": 0.2, "wavenumbers_cm-1": "57 76 89 108 130 149 176 193 210 263 311 508 520 573 644 701 939 1048 1133 1282 1418 1437 1443 1476 2949 3031 3066 3235 3344 3428", "poses_and_their_eV_above_it_on_the_structures_mesh": [["Ta to 2 N and 4 Ta; N to 1 Ta", 0.0], ["Ta to 2 N and 4 Ta; N to 1 Ta", 0.02], ["Ta to 2 N and 4 Ta; N to 1 Ta", 0.2]], "structure_Å": "Ta1 0.00 0.00 0.96; C2 -0.29 -2.43 3.17; H3 -0.47 -3.15 2.36; H4 0.25 -2.90 4.01; H5 -1.24 -2.02 3.51; O6 0.50 -1.31 2.68; H7 1.32 -1.64 2.21; N8 0.26 2.00 1.55; H9 1.16 2.30 1.93; H10 -0.49 2.57 1.95; Ta(s) -1.74 0.10 -1.28; Ta(s) 0.25 2.68 -0.73; Ta(s) 0.25 -2.58 -0.88; N(s) 0.32 0.60 -0.94; Ta(s) 2.41 -0.03 -0.50; N(s) -1.23 -1.48 0.16"}, "run_times": ["a search for a fragment's poses with the learned potential PET-MAD (106 atoms): 1,032 s on 16 vCPUs (AMD EPYC).", "relaxations with a learned potential, and not DFT (106 atoms): 37 s on one shared H100.", "rev-vdW-DF2 relaxation of a slab, 6 runs (96 to 106 atoms): 72 to 1,124 s each on 16 vCPUs (AMD EPYC, Intel Xeon).", "rev-vdW-DF2 single point on a slab, with a search for lower electronic states, 3 runs (96 to 106 atoms): 88 to 674 s each on 16 vCPUs (AMD EPYC, Intel Xeon).", "r²SCAN+rVV10 single point on a slab, with a search for lower electronic states, 2 runs (96 to 106 atoms): 280 to 521 s each on 16 vCPUs (AMD EPYC, Intel Xeon).", "optB88-vdW single point on a slab, with a search for lower electronic states, 2 runs (96 to 106 atoms): 127 to 214 s each on 16 vCPUs (Intel Xeon).", "RPBE single point on a slab, with a search for lower electronic states, 2 runs (96 to 106 atoms): 100 to 103 s each on 16 vCPUs (AMD EPYC, Intel Xeon).", "rev-vdW-DF2 force constants of an adsorbate by finite differences in the DFT code, 2 runs (106 atoms): 1,053 to 1,402 s each on 16 vCPUs (AMD EPYC, Intel Xeon)."]}